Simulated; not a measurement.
{"material": "amorphous SiO₂/largely crystalline HfO₂ with an oxide layer of 75% In and 25% La", "family": "dipole layers between amorphous silica and largely crystalline hafnia", "design": {"dopant": "La", "codopant": "In", "share": 75}, "added_cations_1e14_per_cm2": {"In": 5.44, "La": 1.81}, "method": "Learned potentials made this structure. NEP89 quenched the two films, and PET-MAD relaxed them, and then, with every mass set to 25 u, melted the middle of the stack at 5000 K, held it at 3200 K for 4.5 ps, cooled it to 1400 K in 9 ps and then to 100 K, and relaxed it. r²SCAN at 500 eV (PAW, Γ point, dipole correction) then relaxed it for up to 12 steps, towards 0.12 eV/Å. Atoms tagged 0 stayed where the potentials put them, and those tagged 2 moved as one body. The undoped stacks' and crystalline oxides' values were calculated beforehand in the DFT code, with the same PAW files. A threshold shift is the vacuum step of a blank, which is the same stack with a layer of HfO₂, less this stack's.", "check_against_measurements": "This method missed its check: for six elements, differences between mean shifts were 0.32 V off, where 0.25 was allowed and predicting no change gives 0.44. That supports a large change's direction, and not its size. The other quantities are unchecked. No measured shift was compared for In.", "limits": "There is no silicon channel, gate metal or fixed charge, and the layer was put at the interface by hand. The potentials have no explicit long-range electrostatics. PET-MAD's energies favour large dipoles more than r²SCAN's do, so it probably exaggerates differences between layers. The slab's free faces can set its gap. The melt's height is fixed by an assumed volume for each oxide, which the added thickness mostly repeats.", "note": "This is one small glass. Its step scatters from glass to glass by 0.6 to 1.2 V, depending on the layer, so only the mean of many is a prediction. A state's shares are as the DFT code divides it among the atoms, and another division would give other shares.", "zero_of_the_shifts": "The blank only adds HfO₂ to HfO₂, which should shift nothing, yet its vacuum step lies 0.26 ± 0.05 V from that of the stack with no layer, for an unknown cause. So the zero of these shifts is unsure by about that much, and those from the blank were mostly more negative than the measured ones. This layer's mean shift is negative from the blank and positive from the stack with no layer, so the calculation doesn't show which way it moves a threshold.", "threshold_shift_of_all_cells_V": {"mean": -0.252, "standard_error": 0.069, "cells": 127, "mean_from_the_stack_with_no_layer": 0.016}, "r2SCAN": {"vacuum_step_hafnia_less_silica_eV": -1.066, "slab_gap_eV": 3.551, "highest_filled_state_shares": {"O": 0.95, "Si": 0.0, "Hf": 0.04, "La": 0.0, "In": 0.0}, "lowest_empty_state_shares": {"O": 0.56, "Si": 0.04, "Hf": 0.06, "La": 0.02, "In": 0.32}, "threshold_shift_V": 0.15, "largest_force_left_eV_per_angstrom": 0.173, "dopants": {"In": {"effective_coordination_number": 5.02, "oxygen_bond_angstrom": 2.131, "share_of_its_oxygens_on_Si": 0.33, "share_of_its_oxygens_on_Hf": 0.74}, "La": {"effective_coordination_number": 5.21, "oxygen_bond_angstrom": 2.489, "share_of_its_oxygens_on_Si": 0.62, "share_of_its_oxygens_on_Hf": 0.54}}, "Si_O_Si_bridges": 41, "oxygens_on_one_Si": 14, "O_O_bonds": 0}, "structure_from_the_learned_potentials": {"cell_angstrom": [10.5, 10.5, 30.0], "elements": "O O O O O O O O O O Si O O Si O Si O Si Si Si O O Si O Si Si O O O O O O O O O Si Si Si Si O O O O Si Si Si Si O O O O O O Si O Si Si Si O Si Si O O O Si O O O O O O O O O Hf O O Hf O O O O Hf Hf O Hf Hf O O O O O O O Hf Hf Hf O O O Hf O O O O Hf O O O O O Hf Hf O O O O Hf O O O Hf Hf O O Hf Hf O O O Hf O Hf O O Hf Hf O Hf O Hf O O O O O O La O O O In O In In In In O O La O O O In", "tags": "11111101011001100110110011000111111010000000110010101101010001010100000021221212222211112112111112211221111222121222221121212211222221111121221111111111111111111111", "positions_angstrom": [[2.897, 4.944, 16.041], [2.296, 7.367, 12.614], [9.413, 9.806, 11.164], [1.199, 0.543, 10.494], [9.628, 8.208, 13.329], [8.489, 3.074, 12.48], [4.453, 9.65, 7.156], [9.904, 5.072, 11.439], [8.537, 1.467, 6.708], [8.62, 7.241, 10.994], [3.874, 7.113, 12.658], [7.376, 3.233, 5.395], [0.946, 4.693, 7.397], [3.918, 2.542, 12.807], [5.749, 0.138, 11.042], [6.876, 3.673, 9.318], [5.668, 2.308, 6.92], [5.923, 9.182, 11.766], [1.561, 2.129, 10.734], [7.638, 4.477, 6.436], [7.513, 4.792, 10.333], [6.98, 2.116, 9.786], [7.037, 1.801, 6.18], [3.736, 7.984, 9.215], [9.913, 3.742, 12.376], [10.362, 10.273, 9.944], [4.227, 7.091, 6.809], [0.634, 2.072, 6.988], [2.06, 8.692, 7.29], [9.023, 0.121, 14.969], [3.275, 3.617, 13.893], [4.355, 6.403, 11.24], [0.483, 2.713, 11.78], [10.423, 4.287, 13.881], [7.943, 5.308, 14.561], [10.15, 5.696, 7.42], [8.798, 8.54, 11.988], [1.544, 3.213, 7.726], [5.978, 0.838, 9.567], [6.539, 0.26, 5.803], [0.088, 8.867, 9.122], [5.784, 6.479, 8.785], [7.687, 3.846, 7.934], [4.573, 2.698, 8.046], [3.98, 4.793, 14.845], [4.947, 7.195, 9.955], [0.469, 8.68, 7.54], [9.09, 5.178, 6.295], [6.056, 8.213, 10.496], [5.279, 3.87, 8.96], [5.314, 3.143, 12.294], [10.352, 9.984, 6.764], [2.975, 2.291, 11.499], [10.371, 0.298, 15.832], [9.738, 0.863, 8.895], [9.522, 5.153, 14.931], [5.798, 6.813, 7.178], [8.868, 5.745, 10.397], [4.536, 1.378, 9.002], [9.944, 0.983, 7.294], [3.575, 8.362, 7.626], [7.331, 9.029, 12.574], [6.461, 5.6, 6.349], [2.36, 8.817, 15.238], [6.073, 9.755, 7.019], [9.742, 1.279, 17.057], [9.519, 5.755, 8.914], [6.605, 8.215, 6.867], [3.15, 3.108, 7.385], [6.627, 10.364, 8.435], [1.504, 2.949, 9.314], [10.481, 7.232, 7.023], [4.692, 1.345, 22.788], [9.402, 4.303, 16.345], [1.19, 8.066, 24.177], [1.188, 9.32, 22.594], [2.952, 0.299, 17.124], [6.439, 5.482, 23.077], [6.852, 6.29, 16.813], [1.192, 6.595, 22.79], [6.438, 4.107, 24.547], [8.186, 9.322, 22.595], [9.94, 5.483, 23.077], [4.692, 2.815, 24.179], [7.393, 2.659, 15.175], [8.106, 3.973, 20.517], [10.096, 1.054, 19.126], [6.314, 8.018, 20.211], [8.19, 6.598, 22.787], [4.606, 2.438, 18.873], [3.521, 7.746, 17.816], [1.193, 4.069, 22.598], [6.496, 2.694, 20.574], [8.171, 0.178, 18.994], [2.842, 6.369, 19.092], [1.13, 8.932, 20.54], [3.003, 1.19, 19.207], [2.942, 1.667, 24.605], [2.94, 4.108, 24.556], [1.11, 7.678, 18.76], [6.288, 1.241, 19.239], [9.935, 1.668, 24.605], [2.942, 6.918, 24.605], [6.458, 10.446, 20.959], [9.872, 5.166, 20.899], [8.172, 9.082, 20.354], [3.006, 7.896, 20.512], [6.439, 9.358, 24.553], [8.19, 1.35, 22.779], [4.69, 6.597, 22.786], [1.181, 5.086, 18.681], [9.938, 0.232, 23.078], [4.619, 3.913, 20.424], [6.439, 6.916, 24.604], [9.94, 6.918, 24.603], [4.696, 9.321, 22.592], [4.687, 4.07, 22.596], [2.94, 0.232, 23.077], [1.255, 10.223, 18.954], [9.654, 2.655, 20.167], [1.189, 1.345, 22.794], [4.661, 9.118, 20.558], [4.692, 8.066, 24.177], [10.01, 10.449, 20.875], [2.94, 9.359, 24.546], [8.19, 2.816, 24.174], [7.755, 1.1, 16.267], [2.962, 5.243, 20.904], [8.19, 4.074, 22.592], [6.444, 1.665, 24.602], [8.189, 8.067, 24.178], [9.938, 4.11, 24.549], [6.442, 0.23, 23.077], [2.922, 10.461, 20.929], [0.112, 9.313, 16.46], [7.245, 4.317, 16.547], [2.063, 8.968, 17.293], [8.078, 4.901, 18.71], [1.19, 2.818, 24.182], [7.13, 2.436, 17.735], [2.941, 5.48, 23.082], [9.935, 9.36, 24.55], [4.732, 10.403, 19.05], [9.872, 7.953, 20.734], [1.084, 1.175, 15.226], [4.648, 5.348, 18.942], [10.292, 6.524, 15.341], [1.215, 3.536, 16.602], [8.379, 7.8, 18.598], [4.734, 8.557, 12.72], [5.463, 4.298, 15.341], [6.836, 3.668, 13.46], [4.118, 1.14, 13.63], [1.132, 3.81, 20.452], [0.982, 7.724, 14.077], [6.529, 6.441, 18.884], [3.005, 0.293, 15.003], [1.295, 2.27, 18.609], [4.249, 6.129, 13.907], [8.11, 8.17, 15.895], [2.909, 2.677, 20.64], [6.802, 9.921, 16.409], [6.446, 5.227, 20.931], [9.894, 6.413, 19.138]]}, "structure_after_r2SCAN": {"cell_angstrom": [10.5, 10.5, 30.0], "elements": "O O O O O O O O O O Si O O Si O Si O Si Si Si O O Si O Si Si O O O O O O O O O Si Si Si Si O O O O Si Si Si Si O O O O O O Si O Si Si Si O Si Si O O O Si O O O O O O O O O Hf O O Hf O O O O Hf Hf O Hf Hf O O O O O O O Hf Hf Hf O O O Hf O O O O Hf O O O O O Hf Hf O O O O Hf O O O Hf Hf O O Hf Hf O O O Hf O Hf O O Hf Hf O Hf O Hf O O O O O O La O O O In O In In In In O O La O O O In", "tags": "11111101011001100110110011000111111010000000110010101101010001010100000021221212222211112112111112211221111222121222221121212211222221111121221111111111111111111111", "positions_angstrom": [[2.907, 5.172, 15.957], [2.224, 7.347, 12.472], [9.378, 9.816, 11.131], [1.239, 0.492, 10.457], [9.569, 8.095, 13.207], [8.617, 2.954, 12.232], [4.453, 9.65, 7.156], [9.933, 5.077, 11.356], [8.537, 1.467, 6.708], [8.545, 7.243, 10.911], [3.809, 7.177, 12.591], [7.376, 3.233, 5.395], [0.946, 4.693, 7.397], [3.955, 2.714, 12.711], [5.766, 0.184, 11.05], [6.876, 3.673, 9.318], [5.668, 2.308, 6.92], [5.89, 9.215, 11.729], [1.633, 2.074, 10.682], [7.638, 4.477, 6.436], [7.497, 4.787, 10.359], [6.978, 2.121, 9.79], [7.037, 1.801, 6.18], [3.736, 7.984, 9.215], [10.004, 3.702, 12.214], [10.363, 10.27, 9.933], [4.227, 7.091, 6.809], [0.634, 2.072, 6.988], [2.06, 8.692, 7.29], [9.136, 0.191, 14.31], [3.201, 3.712, 13.841], [4.383, 6.439, 11.23], [0.595, 2.675, 11.725], [10.533, 4.256, 13.691], [8.019, 5.312, 14.125], [10.15, 5.696, 7.42], [8.749, 8.53, 11.906], [1.544, 3.213, 7.726], [5.978, 0.838, 9.567], [6.539, 0.26, 5.803], [0.088, 8.867, 9.122], [5.784, 6.479, 8.785], [7.687, 3.846, 7.934], [4.573, 2.698, 8.046], [3.98, 4.906, 14.757], [4.953, 7.212, 9.94], [0.469, 8.68, 7.54], [9.09, 5.178, 6.295], [6.038, 8.274, 10.446], [5.279, 3.87, 8.96], [5.193, 3.534, 12.095], [10.352, 9.984, 6.764], [3.041, 2.245, 11.443], [10.517, 0.269, 15.127], [9.738, 0.863, 8.895], [9.547, 5.129, 14.661], [5.798, 6.813, 7.178], [8.857, 5.753, 10.371], [4.536, 1.378, 9.002], [9.944, 0.983, 7.294], [3.575, 8.362, 7.626], [7.286, 8.987, 12.546], [6.461, 5.6, 6.349], [2.74, 8.69, 14.852], [6.073, 9.755, 7.019], [9.923, 1.174, 16.417], [9.519, 5.755, 8.914], [6.605, 8.215, 6.867], [3.15, 3.108, 7.385], [6.627, 10.364, 8.435], [1.504, 2.949, 9.314], [10.481, 7.232, 7.023], [4.71, 1.196, 22.116], [9.394, 4.174, 15.972], [1.208, 7.918, 23.506], [1.206, 9.172, 21.923], [3.03, 0.33, 16.591], [6.457, 5.333, 22.405], [6.846, 6.272, 16.292], [1.21, 6.446, 22.118], [6.456, 3.958, 23.876], [8.204, 9.174, 21.923], [9.958, 5.335, 22.406], [4.71, 2.666, 23.507], [7.313, 2.682, 14.689], [8.15, 3.832, 19.873], [10.155, 0.93, 18.496], [6.357, 7.927, 19.643], [8.208, 6.449, 22.116], [4.687, 2.352, 18.238], [3.838, 7.961, 17.741], [1.211, 3.92, 21.926], [6.539, 2.563, 19.968], [8.256, 0.064, 18.32], [2.899, 6.195, 18.453], [1.17, 8.77, 19.905], [3.084, 1.112, 18.621], [2.96, 1.518, 23.933], [2.958, 3.959, 23.884], [1.244, 7.548, 17.999], [6.368, 1.103, 18.634], [9.953, 1.52, 23.933], [2.96, 6.77, 23.934], [6.544, 10.33, 20.292], [9.874, 5.046, 20.246], [8.219, 8.988, 19.706], [2.921, 7.665, 20.046], [6.457, 9.21, 23.881], [8.208, 1.201, 22.107], [4.708, 6.448, 22.114], [1.163, 4.973, 18.088], [9.956, 0.084, 22.406], [4.688, 3.768, 19.78], [6.457, 6.767, 23.933], [9.958, 6.769, 23.932], [4.714, 9.173, 21.921], [4.705, 3.921, 21.925], [2.958, 0.084, 22.406], [1.296, 10.105, 18.323], [9.688, 2.523, 19.532], [1.207, 1.196, 22.123], [4.589, 8.892, 19.808], [4.71, 7.918, 23.505], [10.032, 10.313, 20.226], [2.958, 9.211, 23.875], [8.208, 2.668, 23.502], [7.88, 1.091, 15.647], [2.973, 5.086, 20.197], [8.208, 3.926, 21.92], [6.462, 1.517, 23.93], [8.207, 7.918, 23.507], [9.956, 3.961, 23.877], [6.46, 0.081, 22.405], [2.945, 10.285, 20.261], [0.373, 9.265, 15.662], [7.219, 4.23, 16.144], [2.31, 8.937, 16.815], [8.061, 4.858, 18.126], [1.208, 2.669, 23.51], [7.31, 2.353, 17.225], [2.959, 5.331, 22.41], [9.953, 9.211, 23.878], [4.786, 10.342, 18.458], [9.933, 7.803, 20.038], [1.263, 1.103, 14.524], [4.702, 5.223, 18.304], [10.299, 6.464, 15.17], [1.286, 3.444, 16.022], [8.434, 7.745, 17.958], [4.634, 8.66, 12.634], [5.396, 4.299, 15.214], [6.943, 3.757, 12.971], [4.422, 1.374, 13.511], [1.156, 3.672, 19.806], [0.958, 7.781, 13.986], [6.523, 6.37, 18.346], [3.206, 0.2, 14.506], [1.351, 2.189, 18.03], [4.254, 6.236, 13.84], [7.983, 8.072, 15.417], [2.982, 2.547, 20.056], [6.828, 9.995, 15.838], [6.464, 5.098, 20.283], [9.941, 6.298, 18.443]]}, "run_times": ["melt and quench of 2 cells with the learned potential PET-MAD, 64 runs (164 atoms): 2,007 to 5,425 s each on 4 vCPUs (AMD EPYC, Intel Xeon).", "r²SCAN relaxation, 127 runs (164 atoms): 134 to 1,088 s each on 16 vCPUs (AMD EPYC, Intel Xeon).", "HSE06 single point, 4 runs (164 atoms): 428 to 749 s each on 16 vCPUs (AMD EPYC)."]}